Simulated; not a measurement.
{"formula": "PtN2S2", "space_group": "C2/m", "property": "Bader charges", "method": {"name": "r²SCAN+rVV10, with Bader's analysis of the density", "program": "our DFT code", "known_error": "In our tests on over 100 crystals, our DFT code's and VASP's mean charges of an element differed by 0.01 e in the median, and by about 0.3 e at most, in perchlorates, where our DFT code's match a calculation with all the electrons."}, "notes": ["A Bader charge is not an oxidation state: in a salt it's usually smaller, and in an alloy it also counts how the atoms share the space.", "Our own script averages the atoms' charges, and gives any maximum of the density on a bond between two like atoms of a non-metal or metalloid to those atoms.", "The values leave out spin–orbit coupling.", "The remaining notes are on the crystal's structure and ground state.", "The gap in r²SCAN+rVV10 is typically 20 to 30% too narrow, by our tests."], "values": {"mean_charges_e": {"Pt": 0.54, "N": -0.01, "S": -0.26}, "mean_basin_volumes_Å3": {"Pt": 15.8, "N": 18.0, "S": 23.4}}, "structure": {"cell": {"a": 6.117, "b": 3.528, "c": 9.237, "beta": 95.18}, "sites": [["Pt", "2a", 0, 0, 0], ["N", "4i", 0.0416, 0, 0.45], ["S", "4i", 0.3149, 0, 0.8651]], "relaxed_in": "r²SCAN+rVV10", "starting_structure": "a calculated one from the Alexandria database"}, "ground_state": {"method": "r²SCAN+rVV10", "program": "our DFT code", "energy_above_hull_meV_per_atom": 20, "magnetic_order": "none"}, "run_times": {"this_property": ["Our DFT code, r²SCAN+rVV10 single point with Bader charges (5 atoms, 384 k-points): 11 s on 4 vCPUs (AMD EPYC)."]}}